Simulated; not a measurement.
{"formula": "K4Ce3TiS8", "space_group": "R-3m", "property": "relaxed structure and formation energy", "method": {"name": "r²SCAN+rVV10", "program": "dft", "known_error": "On compounds with a large volume per atom in our tests, it missed measured formation enthalpies by 0.06 eV per atom and volumes by 1.7% on average. Its competing phases and elements may have used any of our builds. Put on one zero, their energies agreed within 0.13 meV per atom in nine of ten, but about one magnetic run in fifty ended in another state."}, "notes": ["A learned potential took the relaxation's first steps, and DFT finished it. No distortion of lower symmetry was looked for, except any that an order of spins or orbitals brings, so the crystal may be unstable against one.", "The hull is built from a list of measured and predicted phases of these elements, in the same method. Most of those were relaxed by a learned potential and then loosely by DFT, which in a few left the potential's cell as it was.", "In our tests the cohesive energies of 22 transition metals missed by 0.4 eV per atom on average, and a compound carries its elements' errors in proportion.", "A label such as K1 counts that element's sites, in the structure's order.", "The formation energy is relative to bcc K, fcc Ce, ω-Ti (lower in r²SCAN+rVV10 than its usual form) and orthorhombic S₈.", "Our list of phases has no other structure of this formula, so none was compared.", "r²SCAN leaves the 4f electron of trivalent Ce at the Fermi level, which can make an insulator a metal. A partly filled 4f shell has several states in r²SCAN, and a calculation can end in one that is up to 0.1 eV per atom above the lowest.", "Beside the open 4f shell of trivalent Ce, Eu or Yb, the gap in r²SCAN+rVV10 usually opens at the 4f levels, and was 4 to 8 times too narrow in our tests on five oxides.", "r²SCAN+rVV10 can choose the wrong magnetic order, or give one to a crystal that really has none.", "The moment on Ce is the spin alone, without the orbital moment, which opposes the spin and is usually larger."], "caution": "Some of these results are doubtful; see the notes after them.", "values": {"formation_energy_eV_per_atom": -1.962, "energy_above_hull_meV_per_atom": 55, "cohesive_energy_eV_per_atom": 4.85, "band_gap_eV": 0.13, "density_g_per_cm3": 3.48, "volume_Å3_per_atom": 26.28, "magnetic_order": "ferromagnetic", "kind_of_order_is_decided_in_this_method": false, "net_moment_μB_per_formula_unit": 4.0, "dimensions_of_bonding": 3, "is_polar": false, "nearest_neighbours_Å": {"Ti–S": 2.63, "Ce–S": 2.83, "K–S": 3.14}, "neighbours": {"K1": "6 S at 3.34 Å [KS₆ octahedron, angles 82 to 98°]", "K2": "6 S (2 at 3.14 and 4 at 3.15 Å) [KS₆ octahedron, angles 74 to 106°]", "Ce": "6 S (2 at 2.83 and 4 at 2.85 Å) [CeS₆ octahedron, angles 79 to 101°]", "Ti": "6 S at 2.63 Å [TiS₆ octahedron]", "S1": "3 Ce at 2.83 Å and 3 K at 3.14 Å", "S2": "1 Ti at 2.63 Å, 2 Ce at 2.85 Å and 3 K (2 at 3.15 and 1 at 3.34 Å)"}, "lowest_mixture_of_other_formulas": [{"formula": "KCeS2", "space_group": "R-3m", "share_of_atoms": 0.75, "formation_energy_eV_per_atom": -2.144, "structure_is_from": "the Materials Project"}, {"formula": "KTi6S8", "space_group": "P-3", "share_of_atoms": 0.104, "formation_energy_eV_per_atom": -1.707, "structure_is_by_analogy": true}, {"formula": "K2TiS3", "space_group": "C2/c", "share_of_atoms": 0.083, "formation_energy_eV_per_atom": -1.601, "structure_is_from": "the Materials Project"}, {"formula": "K4TiS4", "space_group": "P-43n", "share_of_atoms": 0.062, "formation_energy_eV_per_atom": -1.569, "structure_is_by_analogy": true}], "energy_above_that_mixture_meV_per_atom": 55}, "structure": {"cell": {"a": 8.177, "c": 21.786}, "sites": [["K", "3a", 0, 0, 0], ["K", "9e", 0.5, 0, 0], ["Ce", "9d", 0.5, 0, 0.5], ["Ti", "3b", 0, 0, 0.5], ["S", "6c", 0, 0, 0.2385], ["S", "18h", 0.1543, 0.8457, 0.5668]], "relaxed_in": "r²SCAN+rVV10", "before_relaxation": {"source": "a calculated one from the Alexandria database", "space_group": "R-3m", "cell": {"a": 8.13, "c": 22.119}, "sites": [["K", "3a", 0, 0, 0], ["K", "9e", 0.5, 0, 0], ["Ce", "9d", 0.5, 0, 0.5], ["Ti", "3b", 0, 0, 0.5], ["S", "6c", 0, 0, 0.237], ["S", "18h", 0.1569, 0.8431, 0.566]]}}, "notes_on_the_results": {"notes": ["Through its 6 S, Ce shares edges with 4 Ce and 2 Ti. Through its 6 S, Ti shares edges with 6 Ce. That count leaves out K.", "The magnetic order is undecided, since an order that lay near or below parallel spins in rougher runs has no final run on this structure.", "A distortion to a lower symmetry shifts atoms by up to 0.03 Å, which is averaged out in the structure that is given. Before that averaging, Ti has 6 S (4 at 2.61 and 2 at 2.66 Å).", "Whether the band gap is direct is left open, since the calculated cell is nearly 4 copies of a smaller one, whose bands it folds together."]}, "run_times": {"relaxation_and_ground_state": ["The learned potential PET-MAD, first guess at the structure, which DFT may not use (16 atoms): 21 s on 4 vCPUs (Intel Xeon).", "r²SCAN+rVV10 single point, 2 runs (16 atoms): 27 s (108 k-points, light settings) and 43 s (3×3×3 k-mesh, spin-polarised) on 4 vCPUs (Intel Xeon).", "r²SCAN+rVV10 single point, 14 runs (spin-polarised): from 6 s (16 atoms, 98 k-points, light settings) to 3.5 min (16 atoms, 105 k-points) on 16 vCPUs, summing to 10 min.", "r²SCAN+rVV10 relaxation, 5 runs (spin-polarised): from 4.4 min (16 atoms, 100 k-points, 6 steps) to 18 min (64 atoms, 121 k-points, 6 steps) on 16 vCPUs, summing to 46 min.", "r²SCAN+rVV10 relaxation, 6 runs (spin-polarised): from 10 min (16 atoms, 120 k-points, 2 steps) to 3.4 h (64 atoms, 121 k-points, 6 steps) on 32 vCPUs (Intel Xeon), summing to 10 h.", "r²SCAN+rVV10 single point, 10 runs (spin-polarised): from 26 s (16 atoms, 100 k-points, light settings) to 22 min (32 atoms, 54 k-points, light settings) on 16 vCPUs, summing to 87 min.", "r²SCAN+rVV10 single point (32 atoms, 256 k-points, spin-polarised): 70 min on 32 vCPUs (Intel Xeon).", "r²SCAN+rVV10 single point, with its SCF unconverged, 2 runs (32 atoms, spin-polarised): 4.7 min (49 k-points, light settings) and 22 min (256 k-points) on 16 vCPUs (Intel Xeon).", "r²SCAN+rVV10 relaxation, 4 runs (spin-polarised): from 28 s (16 atoms, 100 k-points, 5 steps) to 89 s (64 atoms, 16 k-points, 5 steps) on 16 vCPUs, summing to 3.5 min.", "r²SCAN+rVV10 relaxation, with its SCF unconverged, 3 runs (16 atoms, spin-polarised): from 2.9 min (48 k-points) to 5.5 min (120 k-points) on 16 vCPUs (Intel Xeon), summing to 14 min.", "r²SCAN+rVV10 single point with band energies, 2 runs (16 atoms, 105 k-points, spin-polarised): 2.2 min (bands at 106 k-points) and 2.7 min (bands at 17 k-points) on 16 vCPUs (Intel Xeon).", "Together these used 413 vCPU-hours."]}}